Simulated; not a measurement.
{"formula": "HfNiRuAl", "space_group": "F-43m", "property": "orbital make-up of the electronic states", "method": {"name": "r²SCAN, with Löwdin's projections of the states", "program": "our DFT code", "known_error": "In our tests on 61 crystals, our DFT code and VASP agreed within 0.05 eV on a centre and 1 point on a share nine times in ten, but another choice of orbitals often changes a share by 10 to 60% of itself, and typically moves a centre by 0.1 eV, or by 0.3 for an early metal's d and 0.7 for a metal's p."}, "notes": ["Our DFT code projects the states on free atoms' orbitals, made orthogonal by Löwdin's method, and our own script averages over energy, so counts and shares are approximate.", "A shell's centre is the mean energy of the middle 80% of its filled states, over all its element's atoms, and its marks are the means around their 10% and 90% points. Its count includes its share of the bonds, so a formally empty shell has one too.", "Energies are from the Fermi level, and states are counted down to −12 eV, or −17 for Hf 5d and Al 3p. A shell may have gaps between its marks, so its centre is a mean and needn't be a level. Weight in a distant band can pull a mark far out, and the centre too.", "Densities of states are of both spins, and are converged to about 5%, except beside narrow peaks and in dips. Those at the Fermi level are averaged over about 0.1 eV, so beside a steep edge they take in its tail.", "The rest of the states lies in shells that aren't named, such as most elements' outer s, or in no orbital, as between the atoms. Most metals' empty p shells aren't projected on, so their neighbours' counts and shares take in part of that weight.", "These states are calculated without spin–orbit coupling, which would split Hf 5d."], "caution": "The crystal's structure or ground state is in some doubt; see the notes after the results.", "values": {"filled_shells": {"Hf 5d": {"electrons_per_atom": 3.0, "centre_eV": -3.22, "lower_mark_eV": -6.0, "upper_mark_eV": -1.0}, "Ni 3d": {"electrons_per_atom": 8.8, "centre_eV": -2.6, "lower_mark_eV": -3.8, "upper_mark_eV": -1.5}, "Ru 4d": {"electrons_per_atom": 7.5, "centre_eV": -2.74, "lower_mark_eV": -4.7, "upper_mark_eV": -1.4}, "Al 3p": {"electrons_per_atom": 2.3, "centre_eV": -3.7, "lower_mark_eV": -6.1, "upper_mark_eV": -1.0}}, "states_at_the_fermi_level_per_eV_per_atom": 0.57, "mean_states_per_eV_per_atom_in_ranges_from_the_fermi_level": {"−1.5 to 0 eV": 0.48, "−0.3 to 0 eV": 0.44, "0 to 0.3 eV": 0.63, "0 to 1.5 eV": 0.51}, "shares_at_the_fermi_level_percent": {"Ni 3d": 36, "Ru 4d": 24, "Hf 5d": 19, "Al 3p": 13, "the rest": 8}, "states_at_the_fermi_level_per_eV_per_atom_of_its_element": {"Hf 5d": 0.44, "Ni 3d": 0.82, "Ru 4d": 0.54, "Al 3p": 0.29}}, "structure": {"cell": {"a": 6.156}, "sites": [["Hf", "4a", 0, 0, 0], ["Ni", "4c", 0.25, 0.25, 0.25], ["Ru", "4d", 0.75, 0.75, 0.75], ["Al", "4b", 0.5, 0.5, 0.5]], "relaxed_in": "r²SCAN", "starting_structure": "a calculated one from the Alexandria database"}, "ground_state": {"method": "r²SCAN", "program": "our DFT code", "energy_above_hull_meV_per_atom": 83, "magnetic_order": "ferromagnetic"}, "notes_on_the_results": {"notes": ["Within 1.5 eV of the Fermi level the density of states, per eV and atom and averaged over about 0.1 eV, is highest (0.98) at the lower end of that range. Within 1.5 eV of the Fermi level it is lowest (0.081) at +1.40 eV.", "The remaining notes are on the crystal's structure and ground state.", "DFT often gives a metal weak moments that the real one lacks, so this one's may not be real."]}, "run_times": {"this_property": ["Our DFT code, r²SCAN single point with density of states, 2 runs (4 atoms, 19×19×19 k-mesh for the density of states, spin-polarised): 49 s (10×10×10 k-mesh) and 87 s (15×15×15 k-mesh) on 4 vCPUs (AMD EPYC)."]}}